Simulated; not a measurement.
{"formula": "CeMgSn", "space_group": "Pnma", "property": "magnetic moments under pressure", "method": {"name": "r²SCAN, from cells of slightly less and more volume with the shape and atoms relaxed, at 0 K", "program": "dft", "known_error": "In our tests of r²SCAN on three strongly magnetic metals, the net moment's fall with pressure was within 12% of the measured one in two of them, but three times too small in YFe₂, and in 29 crystals whose d ln m/d ln V was 1 or more, another meta-GGA found no magnetic order in half, and typically differed by a factor of two in the rest."}, "notes": ["The values leave out spin–orbit coupling.", "The remaining notes are on the crystal's structure and ground state.", "r²SCAN leaves the 4f electron of trivalent Ce at the Fermi level, which can make an insulator a metal. A partly filled 4f shell has several states in r²SCAN, and a calculation can end in one that is up to 0.1 eV per atom above the lowest.", "r²SCAN can give a metal moments that are too large, or that the real one lacks, and can choose the wrong order."], "caution": "Some of these results are doubtful; see the notes after them.", "structure": {"cell": {"a": 7.879, "b": 4.646, "c": 9.079}, "sites": [["Ce", "4c", 0.0189, 0.25, 0.1769], ["Mg", "4c", 0.1529, 0.25, 0.5647], ["Sn", "4c", 0.2766, 0.25, 0.8812]], "relaxed_in": "r²SCAN", "starting_structure": "a calculated one from the Materials Project"}, "values": {"log_moment_slope_with_log_volume": 0.2, "hydrostatic_bulk_modulus_GPa": 52.6}, "ground_state": {"method": "r²SCAN", "program": "dft", "energy_above_hull_meV_per_atom": 7, "magnetic_order": "ferromagnetic", "kind_of_order_is_decided_in_this_method": false}, "notes_on_the_results": {"notes": ["With 2% less and more volume (steps of 0.02 in ln V), and the shape and atoms relaxed, in the same magnetic order, the pressure changes by +1.09 and −1.01 GPa, which is a bulk modulus of 52.6 GPa. Each 1% of volume changes a by 0.30%, b by 0.24% and c by 0.46%.", "The integral of the spin density's size, which is 0.71 μB per atom, changes by −0.42% when squeezed and by +0.39% when stretched, so d ln m/d ln V is 0.20. The net moment changes by −0.005 and +0.004 μB per formula unit.", "Its elastic constants didn't settle whether the structure is mechanically stable, and these results are for it with its symmetry kept.", "The remaining notes are on the crystal's structure and ground state.", "The crystal lies 7 meV per atom above another structure of this formula, one from the Materials Project in space group Pnma, which starts out like this one and relaxes to a lower minimum.", "The lower structure of this formula is probably the crystal itself, calculated on other k-points, so the energy above the hull may be only their error."]}, "run_times": {"this_property": ["r²SCAN relaxation in a fixed cell, 8 runs (12 atoms, 280 k-points, spin-polarised): from 4.3 min (2 steps) to 35 min (4 steps) on 16 vCPUs (Intel Xeon), summing to 2.1 h.", "r²SCAN relaxation in a fixed cell, with its SCF unconverged, 4 runs (12 atoms, 280 k-points, spin-polarised): 2.8 to 5.4 min each on 16 vCPUs, summing to 16 min.", "Together these used 39 vCPU-hours."]}}